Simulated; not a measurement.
{"formula": "As2O5", "space_group": "P2_12_12_1", "property": "point defect", "of": {"defect": "W on As's site", "site": ["As", "4a", 0.1221, 0.6528, 0.902]}, "method": {"name": "r²SCAN supercell at one k-point, searched from several starting structures in PBEsol, relaxed in VASP, given its energies by single points in our DFT code, corrected for its size, and set against HSE06's band edges", "program": "VASP 6.6.1 for the supercells' structures, with our DFT code for their energies, our DFT code for the band edges and the permittivity, and pydefect 0.10.1 for the correction", "known_error": "Twenty donors' levels were 0.15 eV from measured ones on average, but the seven deeper than 0.1 eV were 0.4 off and the worst 1.4; formation energies were 0.5 eV off for Schottky and Frenkel pairs, nearly all in halides, and a like calculation of neutral oxygen vacancies was 0.8 eV off. All those tests but the oxygen vacancies' had VASP's energies for the supercells, and not our DFT code's. The cells weren't relaxed again in our DFT code, which would usually change the energies only slightly. A capture's relaxation and emission peak are more sensitive to that."}, "notes": ["Charges from +1 to −1 were calculated, in a supercell of 84 atoms whose images lie 9.7 Å apart. There, at one mean-value k-point, away from Γ, VASP relaxed eleven defect structures with PBEsol, and then, with r²SCAN, the best at each charge that the defect held. A relaxation stops, often at its first step in the second functional, once it is predicted to gain under 4 meV more in the first or 8 meV in the second, and that gain is counted. One that runs out of steps may have up to 50 meV left. The size correction (after Kumagai and Oba) uses a static permittivity of 7.9 to 10.5 by axis. Of two sites it is on the one that is lowest at a charge of +1, by 0.59 eV in PBEsol. Its other charges were started only there, and on another site its levels may differ.", "Spin–orbit coupling is left out, though it is strong in the 5d shell of W, so any level or spin that involves that shell is less sure.", "The remaining notes are on the crystal's structure and ground state.", "The gap in r²SCAN is typically 20 to 30% too narrow, by our tests."], "caution": "Some of these results are doubtful; see the notes after them.", "structure": {"cell": {"a": 4.643, "b": 8.49, "c": 8.692}, "sites": [["As", "4a", 0.1156, 0.0326, 0.284], ["As", "4a", 0.1221, 0.6528, 0.902], ["O", "4a", 0.0492, 0.0049, 0.4748], ["O", "4a", 0.0965, 0.3161, 0.5408], ["O", "4a", 0.1392, 0.1088, 0.7538], ["O", "4a", 0.1755, 0.52, 0.3306], ["O", "4a", 0.2109, 0.2233, 0.2525]], "relaxed_in": "r²SCAN", "starting_structure": "a measured one from the Crystallography Open Database"}, "values": {"host_band_gap_eV": 3.77, "stable_charges": [1, 0], "further_charges_may_be_stable": true, "transition_levels": [{"charges": "+1/0", "above_valence_band_eV": 2.9, "below_conduction_band_eV": 0.86, "kind": "electron localised at the defect"}], "formation_energy_with_fermi_level_at_valence_band_top_eV": {"+1": -1.91, "0": 1.0}, "formation_energy_with_fermi_level_in_mid_gap_eV": -0.02, "growth_for_these_energies": {"chemical_potentials_from_elements_at_0_K_eV": {"W": -6.15, "As": -1.65}, "in_equilibrium_with": ["solid AsO₂ from the Materials Project", "solid WO₃ from the Materials Project"]}, "unpaired_electrons": {"+1": 0, "0": 1}, "capture_of_a_carrier": {"charge_before": 0, "captures": "hole", "zero_phonon_line_eV": 2.9, "relaxation_energy_eV": 0.78, "mean_phonon_energy_meV": 94, "huang_rhys_factor": 8.3, "classical_barrier_to_nonradiative_capture_eV": 1.45, "emission_peak_if_radiative_eV": 2.13, "emission_width_at_300_K_eV": 0.65}}, "ground_state": {"method": "r²SCAN", "program": "our DFT code", "energy_above_hull_meV_per_atom": 0, "magnetic_order": "none"}, "notes_on_the_results": {"notes": ["Aligned by the mean electrostatic potential, HSE06's valence-band top lies 0.91 eV below r²SCAN's, and its conduction-band bottom 0.38 eV above r²SCAN's, whose gap is 2.48 eV with the supercell's settings. Unless it is said below, a deep level stays put while those edges move, so its depth changes by that edge's shift.", "The formation energies and levels are from single points in our DFT code with r²SCAN, at the same k-point, on the structures that VASP relaxed: the perfect cell's and the defect's at charges of +1 and 0, and also as the trapped electron distorts it. The elements' energies are our DFT code's too, as the chemical potentials are. The structures, the spins, the orbitals that decide which states count and the relaxation that follows a capture are VASP's. So are r²SCAN's own gap and band edges above, and the energy by which the perfect crystal traps a carrier, which therefore compares only roughly with the energies here.", "At the level (+1/0) the electron is localised on a single W (one with 6 O neighbours). Its energy is taken from the orbital that it fills, in the distorted cell with that orbital empty, since r²SCAN would spread it out, and moves with the conduction-band bottom from r²SCAN to HSE06. It isn't known whether the defect can turn negative, since no starting structure put a second electron into the first one's distortion.", "At a charge of +1, it has 6 O at 1.85 to 1.93 Å, where As had 6 O at 1.79 to 1.86 Å. At a charge of 0 the defect has the localised electron. 69% of its orbital is on one W. The W's 6 bonds to O, of 1.85 to 1.93 Å, lengthen by 0.03 Å.", "By these energies the crystal can't form from O₂ at 1000 K and 1 bar (−1.10 eV for O), so the growth that needs the least of that gas is taken, whether or not it is the best.", "At a charge of 0 the defect can capture a hole from the valence-band top, which frees 2.90 eV. The atoms then move, by 2.0 amu^½ Å in mass-weighted distance, and give 0.78 eV to phonons, so the emission peaks at 2.13 eV. Of that relaxation, 0.36 eV is the correction for the cell's size, mostly for the ions' polarisation beyond it. The motion and its forces are only those within the cell. By the forces that set off that motion, the phonons' mean energy is 94 meV, and so the Huang–Rhys factor is 8.3. That makes the band 0.64 eV wide at half its height in the cold, and 0.65 eV at 300 K. The two states' parabolas cross 1.5 eV up, which is the classical barrier to capture without light. Any error in HSE06's gap passes into these energies. Stiff modes rule the phonons' mean energy, so the Huang–Rhys factor is a lower bound. This isn't the light of a transition within W's own d or f shells, which wasn't calculated. The hole is taken from its band's edge, though by this method it first traps itself in this crystal, by 0.84 eV, which would lower the zero-phonon line by as much. In our tests in GaN, this method's emission peaks were 0.15 to 0.9 eV too low.", "Where W has a partly filled d or f shell, its levels are less sure, since r²SCAN misplaces such a shell. At a charge of −1 the extra electrons spread widely from each of the search's usual starting structures that settled in PBEsol, whose conduction band lies too low. So four distorted starting structures were relaxed again at a k-point where that band lies 0.84 eV higher. None gave a settled structure with those electrons localised in the gap. A DX centre isn't ruled out.", "With the Fermi level less than 1.91 eV above the valence-band top its energy is below zero, so it would form until it had pushed the Fermi level back.", "Only the nearest neighbours are listed, so longer bonds may be left out. HSE06 often makes so wide a gap too narrow, by a few tenths of an eV or, in the widest, by over 2 eV, so levels may lie further from one edge or both than is given, and one just inside the true gap may be missed. The edges' error also passes into the formation energies of charged states, and of those with a shallow or localised carrier."]}, "run_times": {"this_property": ["Our DFT code, r²SCAN single point (28 atoms, 45 k-points): 20 s on 4 vCPUs (Intel Xeon).", "Our DFT code, HSE06 single point (28 atoms, 45 k-points): 86 s on 16 vCPUs (AMD EPYC).", "Our DFT code, r²SCAN single point with band energies (28 atoms, 72 k-points, bands at 4 k-points): 37 s on 4 vCPUs (Intel Xeon).", "Our DFT code, r²SCAN DFPT Γ-point phonons, permittivity and Born charges with their ground state (28 atoms, 54 k-points, further k-points of its own for the field's response): 2.8 min on 16 vCPUs (AMD EPYC).", "pydefect, finite-size charge corrections, 17 runs: 2 to 5 s each on 4 vCPUs, summing to 52 s.", "Our DFT code, r²SCAN single point, 4 runs (84 atoms, 1 k-point): from 41 s to 2.2 min (spin-polarised) on 4 vCPUs (Intel Xeon), summing to 4.6 min.", "Our DFT code, r²SCAN single point with band energies (28 atoms, 72 k-points, bands at 13 k-points): 81 s on 4 vCPUs (Intel Xeon).", "Its runs, timed or not, include those on the perfect crystal, and any on an element, but not those behind its hull of competing phases."]}}